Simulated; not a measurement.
{"formula": "Mg2GeO4", "space_group": "Fd-3m", "property": "vacancy", "of": {"defect": "O vacancy", "charge": 0}, "method": {"name": "r²SCAN supercell, relaxed in a fixed cell", "program": "dft", "known_error": "In 25 pure metals the vacancy's energy was 0.3 eV from the measured one on average and up to 1.1 eV off, and O's in twelve oxides 0.8 eV and up to 1.9; no alloy or metallic compound was checked, and of magnetic compounds only two oxides, whose O vacancies were 0.3 and 0.9 eV too high."}, "notes": ["It is in a supercell of 84 atoms that repeats every 10.1 Å.", "In the compound the chemical potential of O is at most its element's, and wherever it is lower, the vacancy costs less by as much.", "Only the neutral defect was calculated, though in a crystal with a gap a charged one may cost less.", "The remaining notes are on the crystal's structure and ground state.", "The measured crystal that matches it was made under high pressure, and may be only metastable at normal pressure.", "The gap in r²SCAN is typically 20 to 30% too narrow, by our tests."], "caution": "The crystal's structure or ground state is in some doubt; see the notes after the results.", "structure": {"origin_choice": 2, "cell": {"a": 8.248}, "sites": [["Mg", "16c", 0, 0, 0], ["Ge", "8b", 0.375, 0.375, 0.375], ["O", "32e", 0.2502, 0.2502, 0.2502]], "relaxed_in": "r²SCAN", "starting_structure": "a measured one from the Crystallography Open Database"}, "values": {"formation_energy_with_its_atom_put_in_its_element_eV": 5.0, "the_same_with_no_atom_moved_eV": 5.53, "element_as": "O₂ molecules", "change_of_net_moment_muB": 0.0}, "ground_state": {"method": "r²SCAN", "program": "dft", "energy_above_hull_meV_per_atom": 0, "magnetic_order": "none"}, "notes_on_the_results": {"notes": ["Relaxing moves the nearest atoms: 1 Ge by 0.19 Å inwards; 3 Mg by 0.10 Å outwards on average.", "The crystal's gap in r²SCAN is 4.12 eV, and the vacancy leaves 2.0 electrons in it, about 1.5 eV above the valence band.", "A learned potential (PET-OMat) gave DFT its first guess, and found no other low minimum by pushing the atoms around this vacancy.", "The remaining notes are on the crystal's structure and ground state.", "Learned potentials relaxed some other structures of this formula and put them higher, and DFT didn't calculate them, so one may still be lower."]}, "run_times": {"this_property": ["The learned potential PET-OMat, relaxations of a supercell with a vacancy (83 atoms, 1 defect position): 52 s on 16 vCPUs (Intel Xeon).", "r²SCAN relaxation in a fixed cell, 2 runs (8 k-points): 60 s (84 atoms, 4 steps) and 71 s (83 atoms, 5 steps) on 16 vCPUs (AMD EPYC).", "r²SCAN single point, 4 runs (83 atoms): from 14 s (8 k-points) to 91 s (8 k-points, spin-polarised) on 16 vCPUs (AMD EPYC), summing to 3.4 min.", "r²SCAN single point, 2 runs (14 atoms): 2 s (48 k-points) and 5 s (162 k-points) on 4 vCPUs (AMD EPYC).", "Together these used 1.7 vCPU-hours.", "Its runs, timed or not, include those on the perfect crystal, but not any shared ones behind its element's energy."]}}